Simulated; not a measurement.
{"step": "CH2CCH2* → CH2CCH* + H*", "face": "Cu(111)", "about": "Part of a network of reactions for the thermal atomic layer deposition of Cu on itself. The slab was cut from the crystal at rev-vdW-DF2's lattice (a = 3.608 Å), and is 6.2 Å thick, with its lowest 50% of atoms held. In rev-vdW-DF2's tests of this slab with Cl, CO and an adatom, a finer k-mesh than the energies' moved an energy of adsorption by up to 0.02 eV (1.4%), a wider cell (where the site was the same) by 0.03 eV (2.2%), and more held layers by 0.04 eV (3.0%), where the percentages are of those energies' mean size.", "method": "Plane-wave PAW DFT in our DFT code. rev-vdW-DF2 made the structures and vibrations, from starts that learned potentials proposed, and r²SCAN+rVV10, optB88-vdW and RPBE are single points on those structures. optB88-vdW is close kin to rev-vdW-DF2, so their agreement shows little, and RPBE has no dispersion, so it binds large fragments too weakly. A star marks what is adsorbed. Each fragment is alone in its cell on a clean face, where a film that grows is crowded and rough. Energies are electronic, with no zero-point energy unless they say so. The slab is Cu64, with its lowest 32 atoms held, in a cell of 0.90 nm² by 22.5 Å, with a dipole correction. Its k-mesh is 2×2 shifted for structures and 4×4 shifted for energies, which are extrapolated from a Gaussian smearing of 0.2 eV. Each energy had a search for lower electronic states. rev-vdW-DF2's also tested for a magnet, and the other methods have spin only where it found one. Wavenumbers are with the slab held still, so by the reduced mass the stretch of a bond to one of its atoms is too low, by up to about half where that atom is much the lighter. Reactants and products are each at their lowest found, and apart, from runs that aren't among those timed here. Free molecules and solids were relaxed in rev-vdW-DF2 too, in cells and meshes of their own, and each method has one cutoff for them and the slab. Atoms count as bonded within 1.22 times the sum of their covalent radii plus 0.1 Å, and hollows of different stacking aren't told apart.", "search": "The learned potential PET-MAD began 18 scans and 40 guesses with the bonds half made, and refined the lowest, which it also tried at 24 other places. Another learned potential climbed from 32 copies of the lowest tops. DFT tried 3 of the lowest paths, and a lower one may exist. Moves between sites and conformers are taken to be faster than the step. One calculator jumped between all these structures, which is the likely cause of any warning on its trajectory's energy.", "known_errors": ["Against 15 barriers of small molecules on Ru, Rh, Ir and NiAl, derived from measurements (three are those of functionals that match molecular beams, one of them RPBE), the mean absolute error was 0.41 eV (46% of the mean size) in rev-vdW-DF2, 0.50 (55%) in r²SCAN+rVV10, 0.35 (39%) in optB88-vdW and 0.16 (18%) in RPBE. On average rev-vdW-DF2 put the 7 from the gas 0.56 eV (77%) too low, the 5 splittings on the surface 0.29 eV (31%) too low and the 3 recombinations 0.28 eV (22%) too high. In rev-vdW-DF2, 29 differences between them of over 0.2 eV (0.87 on average) were 58% off, and 86% had the right sign. So rev-vdW-DF2 missed our pass mark (0.2 eV and 25%, with differences under 50% off and 85% right in sign). RPBE met it. Trends between faces are barely tested. No measured case had a halogen, a precursor or a large ligand, or was on Mo or a silicide.", "A random 162 steps were searched again on PET-MAD alone, about three times as hard and from another seed. In rev-vdW-DF2 its top was over 0.1 eV lower (about 14% of a typical barrier) in 24, and that much higher in 11. Only 10 of the lower ones were converged saddles that lead to the products, and those were at most 0.5 eV lower.", "As a test of the program alone, VASP made r²SCAN+rVV10 single points on the same structures for 1099 steps of smaller fragments without spin. Its barriers differed from our DFT code's by a mean 0.004 eV (0.6% of their mean size), and by at most 0.03."], "outcome": "The top is a saddle that was converged on DFT's forces, with a negative curvature along its mode. DFT relaxations from its two sides gave the structures before and after it. Those could stop at 0.05 eV/Å, so either may be a shelf and no true minimum.", "top_above_the_reactants_eV": {"rev-vdW-DF2": 1.08, "r²SCAN+rVV10": 1.02, "optB88-vdW": 1.19, "RPBE": 1.17, "range": "0.17 eV, 15% of their mean size (0.17 eV without RPBE)"}, "top_above_the_free_molecule_eV": {"rev-vdW-DF2": 0.45, "r²SCAN+rVV10": 0.02, "optB88-vdW": 0.61, "RPBE": 1.5, "range": "1.48 eV, 229% of their mean size (0.59 eV without RPBE)", "signs": "too near zero to tell"}, "reaction_energy_eV": {"rev-vdW-DF2": 0.16, "r²SCAN+rVV10": -0.02, "optB88-vdW": 0.25, "RPBE": 0.25, "range": "0.27 eV, 159% of their mean size (0.27 eV without RPBE)", "signs": "too near zero to tell"}, "rates": {"about": "By transition-state theory, at kT/h over the highest in free energy of the top and the two sides, with no tunnelling, diffusion or count of equivalent paths. Where two fragments meet, a constant is per site, and is to be multiplied by both coverages. The adsorbate's atoms vibrate harmonically on a rigid slab, with imaginary modes and those under 50 cm⁻¹ raised to that, which understates the entropy of what is loosely bound.", "°C": [200, 300, 400], "forward": {"rev-vdW-DF2_zero_point_change_to_the_top_eV": -0.18, "rev-vdW-DF2_prefactor_over_the_top_at_300_°C_per_s": "1.0e+13", "log10_rate_constant_per_s": {"rev-vdW-DF2": [3.4, 5.1, 6.4], "r²SCAN+rVV10": [4.1, 5.7, 6.9], "optB88-vdW": [2.2, 4.2, 5.6], "RPBE": [2.5, 4.4, 5.7], "range": [1.9, 1.5, 1.3], "range_without_RPBE": [1.9, 1.5, 1.3]}}, "backward": {"rev-vdW-DF2_zero_point_change_to_the_top_eV": -0.03, "rev-vdW-DF2_prefactor_over_the_top_at_300_°C_per_s": "7.0e+12", "log10_rate_constant_per_s": {"rev-vdW-DF2": [3.3, 5.0, 6.2], "r²SCAN+rVV10": [2.1, 4.0, 5.4], "optB88-vdW": [3.1, 4.9, 6.1], "RPBE": [3.3, 5.0, 6.2], "range": [1.2, 1.0, 0.8], "range_without_RPBE": [1.2, 1.0, 0.8]}}, "from_the_gas": {"about": "Of an ideal gas that is trapped at every collision, and then either leaves or takes this step, on 15 sites a nm².", "collisions_per_site_and_s_at_10_Pa": [13000.0, 12000.0, 11000.0], "log10_chance_per_collision": {"rev-vdW-DF2": [-7.4, -6.6, -6.1], "r²SCAN+rVV10": [-2.8, -2.8, -2.9], "optB88-vdW": [-9.0, -8.0, -7.3], "RPBE": [-18.5, -15.9, -13.9], "range": [15.7, 13.1, 11.0], "range_without_RPBE": [6.2, 5.2, 4.4]}}}, "in_rev-vdW-DF2": {"apart": {"CH2CCH2*": "C to 1 Cu (×2); C to 2 Cu", "CH2CCH*": "C to 3 Cu (×2); C to 1 Cu", "H*": "H to 3 Cu"}, "along_the_path": {"before": {"eV_against_the_top_on_the_structures_mesh": -1.1, "parting_C1–H2_Å": 1.1, "bonded": "C to 1 Cu (×2); C to 2 Cu"}, "top": {"eV_against_the_top_on_the_structures_mesh": 0.0, "parting_C1–H2_Å": 1.61, "bonded": "C to 3 Cu; H to 1 Cu; C to 2 Cu; C to 1 Cu"}, "after": {"eV_against_the_top_on_the_structures_mesh": -0.87, "parting_C1–H2_Å": 2.95, "bonded": "C to 3 Cu (×2); H to 3 Cu; C to 1 Cu"}}, "at_the_top": {"bonds_to_the_slab_Å": {"C1–Cu(s)": [2.06, 2.16, 2.19], "H2–Cu(s)": [1.61], "C4–Cu(s)": [2.0, 2.21], "C5–Cu(s)": [2.21]}, "own_bonds_Å": {"C1–H3": 1.1, "C1–C4": 1.4, "C4–C5": 1.37, "C5–H6": 1.1, "C5–H7": 1.09}, "bader_charge_e": -0.59, "bader_charges_e": {"C1": -0.34, "H2": -0.09, "H3": 0.09, "C4": -0.29, "C5": -0.08, "H6": 0.05, "H7": 0.06}, "work_function_eV": {"clean": 5.02, "with_it": 4.45}, "d_band_centre_of_the_bonded_atoms_when_clean_eV": -2.44, "largest_move_of_a_slab_atom_Å": 0.18, "wavenumbers_cm-1": "1063i 99 151 189 228 263 301 452 543 621 781 821 943 1003 1027 1393 1448 1526 2989 3009 3098", "structure_Å": "C1 0.00 0.00 1.52; H2 1.58 0.24 1.33; H3 -0.08 0.69 2.37; C4 -0.51 -1.29 1.68; C5 -0.23 -2.48 2.30; H6 0.71 -2.59 2.86; H7 -1.00 -3.23 2.48; Cu(s) -1.54 -0.57 0.12; Cu(s) 1.24 -0.52 -0.04; Cu(s) -0.21 1.60 0.05; Cu(s) -0.13 -2.80 0.12"}}, "notes": ["In RPBE the reactant lies above the free molecule at this structure, so that method's rates here mean little.", "No barrier was sought between the gas and its adsorbed state."], "run_times": ["a search for a fragment's poses with the learned potential PET-MAD (71 atoms): 650 s on 16 vCPUs (Intel Xeon).", "a search for a step's saddles with the learned potential PET-MAD (71 atoms): 859 s on 16 vCPUs (Intel Xeon).", "rev-vdW-DF2 search for a saddle and its ends in our DFT code, with the learned potential PET-MAD choosing the steps (71 atoms): 1,027 s on 16 vCPUs (AMD EPYC).", "rev-vdW-DF2 relaxation of a slab in our DFT code (64 atoms): 33 s on 16 vCPUs (AMD EPYC).", "rev-vdW-DF2 single point on a slab in our DFT code, with a search for lower electronic states, 3 runs (64 to 71 atoms): 61 to 900 s each on 16 vCPUs (AMD EPYC, Intel Xeon).", "r²SCAN+rVV10 single point on a slab in our DFT code, with a search for lower electronic states, 2 runs (64 to 71 atoms): 156 to 550 s each on 16 vCPUs (AMD EPYC, Intel Xeon).", "optB88-vdW single point on a slab in our DFT code, with a search for lower electronic states, 2 runs (64 to 71 atoms): 51 to 54 s each on 16 vCPUs (AMD EPYC).", "RPBE single point on a slab in our DFT code, with a search for lower electronic states, 2 runs (64 to 71 atoms): 42 to 106 s each on 16 vCPUs (AMD EPYC, Intel Xeon).", "searches for saddles and their ends with a learned potential, and not DFT (71 atoms): 19 s on one shared H100.", "rev-vdW-DF2 force constants of an adsorbate by finite differences in our DFT code, 2 runs (71 atoms): 470 to 972 s each on 16 vCPUs (AMD EPYC, Intel Xeon)."]}